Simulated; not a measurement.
{"formula": "Eu2O2Br", "space_group": "C2/m", "property": "orbital make-up of the electronic states", "method": {"name": "r²SCAN, with Löwdin's projections of the states", "program": "our DFT code", "known_error": "In our tests on 61 crystals, our DFT code and VASP agreed within 0.05 eV on a centre and 1 point on a share nine times in ten, but another choice of orbitals often changes a share by 10 to 60% of itself, and typically moves a centre by 0.1 eV, or by 0.3 for an early metal's d and 0.7 for a metal's p."}, "notes": ["Our DFT code projects the states on free atoms' orbitals, made orthogonal by Löwdin's method, and our own script averages over energy, so counts and shares are approximate.", "A shell's centre is the mean energy of the middle 80% of its filled states, over all its element's atoms, and its marks are the means around their 10% and 90% points. Its count includes its share of the bonds, so a formally empty shell has one too.", "What a shell has below the lowest energy that is counted, as in the 2s bands of N, O and F, is left out, so its count can be short.", "Energies are from the Fermi level, and states are counted down to −12 eV. A shell may have gaps between its marks, so its centre is a mean and needn't be a level. Weight in a distant band can pull a mark far out, and the centre too.", "Densities of states are of both spins, and are converged to about 5%, except beside narrow peaks and in dips. Those at the Fermi level are averaged over about 0.1 eV, so beside a steep edge they take in its tail.", "The rest of the states lies in shells that aren't named, such as most elements' outer s, or in no orbital, as between the atoms. Most metals' empty p shells aren't projected on, so their neighbours' counts and shares take in part of that weight.", "The d shell of Eu is wide enough to take in part of the neighbours' states, so its weight in the filled states and at the Fermi level can be too high.", "These states are calculated without spin–orbit coupling, which would split Br 4p and Eu 4f.", "The remaining notes are on the crystal's structure and ground state.", "A real form can lie above another if it is made at high pressure or temperature. DFT can also misrank two forms, as r²SCAN puts rutile above anatase, and hcp Co above bcc.", "r²SCAN can make the volume of a compound of divalent Eu 5% too small. It also binds trivalent Eu too weakly, by about 0.6 eV for each Eu atom beyond its usual error, in our test against measurement.", "r²SCAN can choose the wrong magnetic order in a metal."], "caution": "The crystal's structure or ground state is in some doubt; see the notes after the results.", "structure": {"cell": {"a": 12.841, "b": 3.979, "c": 9.668, "beta": 122.85}, "sites": [["Eu", "4i", 0.0448, 0, 0.3029], ["Eu", "4i", 0.3404, 0, 0.9462], ["O", "4i", 0.1473, 0, 0.9253], ["O", "4i", 0.45, 0, 0.8154], ["Br", "4i", 0.3297, 0, 0.3767]], "relaxed_in": "r²SCAN", "starting_structure": "a calculated one from the Materials Project"}, "values": {"filled_shells": {"Eu 5d": {"electrons_per_atom": 1.1, "centre_eV": -4.03, "lower_mark_eV": -5.1, "upper_mark_eV": -2.7}, "Eu 4f": {"electrons_per_atom": 6.5, "centre_eV": -0.66, "lower_mark_eV": -1.4, "upper_mark_eV": -0.3}, "O 2p": {"electrons_per_atom": 4.8, "centre_eV": -3.52, "lower_mark_eV": -4.4, "upper_mark_eV": -2.8}, "Br 4p": {"electrons_per_atom": 5.4, "centre_eV": -4.49, "lower_mark_eV": -5.3, "upper_mark_eV": -3.4}}, "states_at_the_fermi_level_per_eV_per_atom": 1.44, "mean_states_per_eV_per_atom_in_ranges_from_the_fermi_level": {"−1.5 to 0 eV": 1.72, "−0.3 to 0 eV": 0.81, "0 to 0.3 eV": 0.71, "0 to 1.5 eV": 0.14}, "shares_at_the_fermi_level_percent": {"Eu 4f": 92, "O 2p": 4, "Eu 5d": 3, "the rest": 1}, "states_at_the_fermi_level_per_eV_per_atom_of_its_element": {"Eu 5d": 0.093, "Eu 4f": 3.33, "O 2p": 0.13, "Br 4p": 0.031}}, "ground_state": {"method": "r²SCAN", "program": "our DFT code", "energy_above_hull_meV_per_atom": 39, "magnetic_order": "ferromagnetic", "kind_of_order_is_decided_in_this_method": false}, "notes_on_the_results": {"notes": ["Within 1.5 eV of the Fermi level the density of states, per eV and atom and averaged over about 0.1 eV, is highest (3.58) at −0.60 eV. It stays above half of that from −0.78 to −0.28 eV. Unaveraged, it is under 0.002, as in a gap or a very light band, from about +0.18 to +1.53 eV.", "The remaining notes are on the crystal's structure and ground state.", "The crystal lies 39 meV per atom above another structure of this formula, one built by analogy with a form of Tm₂O₂Te, in space group P-3m1.", "Its Eu has a moment of about 6 μB, which marks it as trivalent, or nearly so. The real trivalent ion has no moment in its ground state, since its orbital moment, which is left out here, cancels its spin. r²SCAN also puts its one empty majority-spin 4f level at or just above the Fermi level, which closes any real gap or makes it far too narrow.", "The magnetic order is undecided, since the lowest states are too close to rank with confidence.", "r²SCAN puts europium's filled 4f states too high, which often closes a gap, and then makes its magnetic order unreliable. In that functional the crystal's electrons nearly fill whole bands, so the real one may well be a semiconductor."]}, "run_times": {"this_property": ["Our DFT code, r²SCAN single point with density of states (10 atoms, 10×10×10 k-mesh, 18×18×18 k-mesh for the density of states, spin-polarised): 6.8 min on 16 vCPUs (AMD EPYC)."]}}